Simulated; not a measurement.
{"formula": "KIn3O2F6", "space_group": "P-3m1", "property": "refractive index and optical absorption", "method": {"name": "r²SCAN by independent particles, moved to HSE06's gap, without excitons, local fields, phonons or spin–orbit coupling", "program": "dft", "known_error": "In our tests on 54 crystals with direct gaps over 1.2 eV, it missed the refractive index measured below the gap by 3% on average, while Abbe numbers were about a quarter too high, and absorption near the edge was often only half the measured."}, "notes": ["The remaining notes are on the crystal's structure and ground state.", "The gap of a halide in r²SCAN is typically 25 to 35% too narrow, by our tests."], "values": {"refractive_index_at_long_wavelengths": 1.5, "electronic_permittivity": 2.25, "refractive_index_at_589_nm": 1.51, "refractive_index_at_589_nm_by_polarisation": {"across c": 1.53, "along c": 1.47}, "birefringence_at_long_wavelengths": 0.06, "birefringence_at_589_nm": 0.063, "abbe_number": 51, "onset_of_direct_absorption_at_1_per_μm_eV": 5.51, "onset_above_band_gap_eV": 0.63, "onset_of_direct_absorption_at_10_per_μm_eV": 6.45, "direct_absorption_at_589_nm_per_μm": 0, "efficiency_of_an_ideal_solar_cell_0.5_μm_thick_by_direct_absorption_percent": 0.0}, "structure": {"cell": {"a": 6.467, "c": 5.928}, "sites": [["K", "1a", 0, 0, 0], ["In", "3f", 0.5, 0, 0.5], ["O", "2d", "1/3", "2/3", 0.3434], ["F", "6i", 0.1732, 0.8268, 0.6946]], "relaxed_in": "r²SCAN", "starting_structure": "a calculated one, made by putting other elements into a structure from the Materials Project or the Crystallography Open Database and relaxing it with the learned potential PET-OMat"}, "ground_state": {"method": "r²SCAN", "program": "dft", "energy_above_hull_meV_per_atom": 74, "magnetic_order": "none"}, "notes_on_the_results": {"notes": ["Every transition is moved up by 1.17 eV, which makes the least direct gap 4.89 eV, as in HSE06. That is also its band gap, to within 0.02 eV.", "The transition across r²SCAN's least direct gap, at Γ, is forbidden or nearly so: its Kane energy 2|p|²/m is under 0.01 eV. The first transition at that point whose mean Kane energy is 1 eV or more lies 1.47 eV higher.", "Direct absorption that is under 1 per μm, but can still matter in a thick piece, begins at the least direct gap of 4.89 eV.", "Some polarisation reaches 1 per μm at 5.47 eV, and at 6.33 eV all of them do, a spread of 0.87 eV. By axis, it is first reached at 6.33 eV across c and 5.47 eV along c.", "Up to 12 eV, the mean ε₂, smoothed by 0.1 eV, has peaks of 1.5 at 7.8 eV, 1.1 at 8.8 eV and 1.7 at 10.2 eV.", "The onsets share the error of HSE06's gap. In our tests on crystals other than halides to which it gave 4 to 6 eV, HSE06 missed 14 measured band gaps by 0.4 eV on average, nearly always too narrow, and 28 edges of absorption by as much, either way."]}, "run_times": {"this_property": ["HSE06 single point with band energies (12 atoms, 36 k-points, bands at 2 k-points): 21 s on 16 vCPUs (Intel Xeon).", "r²SCAN single point with independent-particle optics (12 atoms, 5×5×5 k-mesh, 94 bands, k·p interpolation between the k-points): 55 s on 4 vCPUs (Intel Xeon).", "r²SCAN single point with independent-particle optics (12 atoms, 5×5×5 k-mesh, 1 k-point for the optics, 24 empty bands): 19 s on 4 vCPUs (Intel Xeon).", "Together these used 11 vCPU-minutes."]}}